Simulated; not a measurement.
{"formula": "SrNiGe2", "space_group": "Cmcm", "property": "electric field gradients and quadrupole couplings", "method": {"name": "r²SCAN", "program": "our DFT code", "known_error": "In our tests on 74 crystals, 83 quadrupole couplings of various elements lay typically 10% from the measured ones, and within 25% four times in five, though small ones can be far off."}, "notes": ["The gradients are for atoms at rest. Vzz is the tensor's principal value of largest size. A coupling is the size of eQVzz/h, for the isotope's tabulated quadrupole moment Q (Stone, IAEA, INDC(NDS)-0833, 2021). A site's number counts its element's sites in the structure's order.", "The gradient at Ni is less sure than the known error says. In our repeats of gradients over 0.3 × 10²¹ V/m² that passed our other checks, our DFT code's and VASP's sizes differed by over a quarter at 17 of 48 sites of Ni and 12 of 44 of Ir, against 4% of all others."], "caution": "Some of these results are doubtful; see the notes after them.", "values": {"sites": {"Sr": {"Vzz_1e21_V_per_m2": 1.98, "asymmetry": 0.68, "isotope": "87Sr", "quadrupole_coupling_size_MHz": 14.6, "highest_NQR_line_MHz": 2.34}, "Ni": {"Vzz_1e21_V_per_m2": 2.66, "asymmetry": 0.72, "isotope": "61Ni", "quadrupole_coupling_size_MHz": 10.4, "highest_NQR_line_MHz": 5.63}, "Ge1": {"Vzz_1e21_V_per_m2": 6.96, "asymmetry": 0.14, "Vzz_axis": "along c", "isotope": "73Ge", "quadrupole_coupling_size_MHz": 33.0, "highest_NQR_line_MHz": 5.49}, "Ge2": {"Vzz_1e21_V_per_m2": -8.79, "asymmetry": 0.82, "Vzz_axis": "along b", "isotope": "73Ge", "quadrupole_coupling_size_MHz": 41.6, "highest_NQR_line_MHz": 6.54}}}, "structure": {"cell": {"a": 4.402, "b": 17.166, "c": 4.179}, "sites": [["Sr", "4c", 0, 0.1077, 0.25], ["Ni", "4c", 0, 0.3178, 0.25], ["Ge", "4c", 0, 0.4565, 0.25], ["Ge", "4c", 0, 0.7492, 0.25]], "relaxed_in": "r²SCAN", "starting_structure": "a calculated one from the Materials Project"}, "ground_state": {"method": "r²SCAN", "program": "our DFT code", "energy_above_hull_meV_per_atom": 0, "magnetic_order": "none"}, "notes_on_the_results": {"notes": ["By Löwdin's projections, Ge1's p orbital along the axis of Vzz holds 0.84 electrons, and the two across it 1.02 each on average; Ge2's p orbital along the axis of Vzz holds 1.10 electrons, and the two across it 0.90 each on average. These counts move charge from anions to cations, so they compare only between sites with like neighbours, and to about 0.03 electron. They can explain a change of tens of percent in a gradient, but no smaller one.", "At Sr and Ni, a coarser mesh of k-points may change the gradient by up to a quarter, or by 0.04 × 10²¹ V/m² where it is small.", "Where the asymmetry is near 1, Vzz's sign and axis say little."]}, "run_times": {"this_property": ["Our DFT code, r²SCAN single point with electric field gradients, 2 runs (8 atoms): 10 s (1,200 k-points) and 26 s (2,560 k-points) on 16 vCPUs.", "Our DFT code, r²SCAN single point (8 atoms, 576 k-points): 16 s on 4 vCPUs (AMD EPYC).", "Together these used 11 vCPU-minutes."]}}